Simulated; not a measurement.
{"case": "F as an interstitial at the interface of Si₀.₅Ge₀.₅ on Si(110)", "method": "The results below are calculated by density functional theory, and not measured. Each follows the name of its functional. The learned potential PET-MAD relaxed 218 starting structures. From its lowest, the roomiest holes and displacements of the best, r²SCAN in our DFT code (PAW, 500 eV, Gaussian smearing of 0.1 eV) relaxed 35 to 0.02 eV/Å on a shifted 3×3 k-mesh, and gave the listed sites' values on 7×7. The cell keeps the clean superlattice's size. HSE06, also in our DFT code, ran on the whole cell at r²SCAN's structures. Its value is its difference from r²SCAN on 2×2, added to r²SCAN's. Taking that on 2×2 with another shift instead moves the energies and shifts that are given by up to 0.01 eV. Band edges are the bulk crystal's in the same functional, placed in the cell by the potential at its atoms. For the lower density, only each region's lowest site, and any undistorted rival of a distorted one, were relaxed again by r²SCAN in a wider cell, with spin where they had it and values on 3×4. The meshes leave a change of under about 0.03 eV between the densities unresolved. A site has spin only where a moment is given. Nothing has spin–orbit coupling.", "check_against_measurements": "Eight partition energies, of B, P and As between Si or Ge and SiGe and of Be and Zn at junctions on GaAs and InP, were compared with values worked out from measured concentrations, after scaling to the measured alloy where that differed. r²SCAN had the preferred side right in all eight and missed them by 0.05 eV (root mean square), and HSE06 by 0.07 eV, against 0.12 eV for guessing no preference. Arsenic was tested only against Ge, and the values on Si are means over two ordered alloys, of which that with 25% Ge gave P no preference. No measurement tested the segregation energies to the interface itself, the shifts, the offsets, any interstitial, any other dopant or host, or any other sort of junction.", "numerical_checks": "In 13 cases at such junctions, r²SCAN single points in VASP came within 0.02 eV of our DFT code's for one segregation energy each and any shift, and a finer k-mesh moved those by up to 0.02 eV. A longer search found no lower site for that energy. In eight more, with Li, Na, Cu, Br, Tl, Pb, Sc and Cd, r²SCAN in VASP came within 0.03 eV.", "limits": "This is one ordered interface at 0 K, with one dopant atom in each cell. It has no steps, dislocations, vacancies, clusters or second phases, which can dominate a real sample, and nothing tests whether so much of the dopant would dissolve.", "interface": "Calculated figures here are r²SCAN's, unless another method is named. The cell is a coherent (110) superlattice of 27 Å of Si and 28 Å of Si₀.₅Ge₀.₅, in the diamond structure, at r²SCAN's lattice constant of Si (a = 5.444 Å). The Si₀.₅Ge₀.₅ is compressed by 1.9% in the plane. The Si₀.₅Ge₀.₅ is an ordered stand-in for the random alloy, in which every atom has two Ge and two Si neighbours. The atoms and the period were relaxed in r²SCAN from the ideal lattice's sites. No intermixed or stepped interface was tried, and there are no dislocations.", "definitions": "The segregation energy is that of the cell with F on the lowest site found at the interface, less that with it on the lowest found in one side's interior, both as an interstitial. It is negative where the dopant prefers the interface, which reaches from about 3.9 Å under the boundary to 3.9 Å over it. The boundary is the height at which Si, below, meets Si₀.₅Ge₀.₅. The energies in sites count from that lowest site at the interface. Every cell is neutral and has one dopant, so in an interior too the dopants form a sheet. Its carriers can pass to the other side, 1 to 2 nm away, so that reference isn't a bulk crystal's at a set Fermi level. The shift is the rise that the dopant gives to the bands of Si₀.₅Ge₀.₅ against those of Si, from the electrostatic potential at each side's deep atoms, followed along its slope to the boundary. Only one of the cell's two interfaces is doped. An offset is the edge of Si₀.₅Ge₀.₅ less that of Si. F was also tried in place of Ge or Si, with DFT only where the potential put that near the lowest. Sites that replace different atoms are compared at the chemical potentials that the crystals Si and SiGe set.", "warnings": ["The alloy is one ordered arrangement. In r²SCAN two such alloys on Si departed from a steady trend with Ge by about 0.1 eV in the conduction offset and 0.06 eV in donors' energies, so smaller values needn't have a random alloy's sign."], "dopant_density_in_1e14_per_cm2": 1.19, "segregation_energy_eV": {"from the interior of Si": {"r2SCAN": -0.05, "HSE06": -0.06}, "from the interior of Si₀.₅Ge₀.₅": {"r2SCAN": 0.01, "HSE06": 0.01}}, "band_offset_shift_eV": {"r2SCAN": null, "HSE06": null}, "lowest_site_at_the_interface": {"relaxed_in": "r2SCAN", "place": "the interface", "sort": "as an interstitial", "height_over_the_boundary_A": 2.0, "neighbours": "2 Si at 1.76 to 1.77 Å"}, "partition_energy_eV": {"inside Si₀.₅Ge₀.₅ less inside Si": {"r2SCAN": -0.06, "HSE06": -0.07}}, "band_offsets_eV": {"r2SCAN": {"clean": {"valence": 0.4, "conduction": -0.02}}, "HSE06": {"clean": {"valence": 0.43, "conduction": -0.05}}}, "at_a_lower_density_in_r2SCAN": {"dopant_density_in_1e14_per_cm2": 0.6, "segregation_energy_eV": {"from the interior of Si": -0.11, "from the interior of Si₀.₅Ge₀.₅": 0.03}, "band_offset_shift_eV": null, "neighbours_at_the_interface": "2 Si at 1.76 Å"}, "sites": [{"relaxed_in": "r2SCAN", "place": "the interior of Si", "sort": "as an interstitial", "height_over_the_boundary_A": -15.4, "neighbours": "2 Si at 1.75 to 1.76 Å", "counts_as_the_interface": false, "energy_eV": {"r2SCAN": 0.05, "HSE06": 0.06}}, {"relaxed_in": "r2SCAN", "place": "the interior of Si", "sort": "as an interstitial", "height_over_the_boundary_A": -14.4, "neighbours": "2 Si at 1.75 Å", "counts_as_the_interface": false, "energy_eV": {"r2SCAN": 0.12}}, {"relaxed_in": "r2SCAN", "place": "the interface", "sort": "as an interstitial", "height_over_the_boundary_A": -3.9, "neighbours": "2 Si at 1.76 Å", "counts_as_the_interface": true, "energy_eV": {"r2SCAN": 0.07}, "band_offset_shift_eV": {"r2SCAN": null}}, {"relaxed_in": "r2SCAN", "place": "the interface", "sort": "as an interstitial", "height_over_the_boundary_A": -1.8, "neighbours": "2 Si at 1.76 to 1.77 Å", "counts_as_the_interface": true, "energy_eV": {"r2SCAN": 0.06}, "band_offset_shift_eV": {"r2SCAN": null}}, {"relaxed_in": "r2SCAN", "place": "the interface", "sort": "as an interstitial", "height_over_the_boundary_A": 0.1, "neighbours": "2 Si at 1.76 to 1.77 Å", "counts_as_the_interface": true, "energy_eV": {"r2SCAN": 0.04, "HSE06": 0.04}, "band_offset_shift_eV": {"r2SCAN": null, "HSE06": null}}, {"relaxed_in": "r2SCAN", "place": "the interface", "sort": "as an interstitial", "height_over_the_boundary_A": 2.0, "neighbours": "2 Si at 1.76 to 1.77 Å", "counts_as_the_interface": true, "energy_eV": {"r2SCAN": 0.0, "HSE06": 0.0}, "band_offset_shift_eV": {"r2SCAN": null, "HSE06": null}}, {"relaxed_in": "r2SCAN", "place": "the interior of Si₀.₅Ge₀.₅", "sort": "as an interstitial", "height_over_the_boundary_A": 13.9, "neighbours": "2 Si at 1.76 Å", "counts_as_the_interface": false, "energy_eV": {"r2SCAN": -0.01, "HSE06": -0.01}}], "change_in_an_electrons_potential_energy": {"about": "In r²SCAN, with the dopant on that lowest site: the median over the other atoms in slices of 4 Å, against the deep atoms of Si.", "height_over_the_boundary_A": [-25, -21, -17, -13, -10, -6, -2, 2, 6, 10, 14, 18, 22, 26], "eV": [0.02, 0.02, 0.02, 0.01, -0.03, -0.1, -0.24, -0.41, -0.31, -0.18, -0.1, -0.05, -0.02, 0.0]}, "why_null": ["For r²SCAN's shift, HSE06's shift, the lower density's shift and a shift in sites: the doped cell has a partly filled band or bent bands, so that the shift depends on where it's read."], "structures": {"about": "Cartesian positions in Å, both relaxed in r²SCAN. The doped one has the lowest site at the interface, and began from PET-MAD's relaxed structure. Atoms count from 1.", "cell": [[9.4299, 0.0, 0.0], [3.1433, 8.8906, 0.0], [0.0, 0.0, 54.6687]], "boundary_z": 26.69, "clean": ["Si -0.005 0.027 0.717", "Si 6.281 4.472 0.716", "Si 7.075 6.684 0.699", "Si 0.789 2.239 0.699", "Si 7.074 -0.026 0.715", "Si 3.931 4.419 0.716", "Si 3.139 2.206 0.699", "Si 9.425 6.651 0.699", "Si 3.927 7.781 2.624", "Si 7.071 3.336 2.623", "Si 6.283 7.784 2.625", "Si 9.427 3.339 2.625", "Si 6.286 1.110 2.623", "Si 3.143 5.555 2.623", "Si 3.930 1.107 2.626", "Si 10.217 5.553 2.626", "Si 3.141 2.226 4.546", "Si 9.428 6.671 4.546", "Si 7.071 6.665 4.545", "Si 0.784 2.220 4.545", "Si 7.072 0.003 4.551", "Si 3.928 4.448 4.551", "Si -0.001 -0.003 4.551", "Si 6.285 4.442 4.551", "Si 3.927 1.112 6.471", "Si 10.214 5.557 6.471", "Si 6.286 7.778 6.470", "Si 9.429 3.333 6.471", "Si 3.928 7.778 6.476", "Si 7.072 3.333 6.476", "Si 6.284 1.112 6.475", "Si 3.141 5.557 6.475", "Si -0.002 0.000 8.399", "Si 6.285 4.446 8.399", "Si 7.071 6.668 8.397", "Si 0.784 2.223 8.398", "Si 7.070 -0.001 8.399", "Si 3.927 4.445 8.399", "Si 3.141 2.222 8.397", "Si 9.428 6.667 8.398", "Si 3.927 7.779 10.324", "Si 7.070 3.335 10.324", "Si 6.284 7.779 10.323", "Si 9.428 3.334 10.323", "Si 6.285 1.111 10.324", "Si 3.142 5.556 10.324", "Si 3.927 1.111 10.323", "Si 10.214 5.556 10.323", "Si 3.141 2.222 12.249", "Si 9.427 6.668 12.248", "Si 7.070 6.668 12.249", "Si 0.783 2.223 12.249", "Si 7.070 0.000 12.249", "Si 3.926 4.445 12.250", "Si -0.002 0.000 12.249", "Si 6.284 4.445 12.250", "Si 3.927 1.112 14.175", "Si 10.213 5.557 14.175", "Si 6.284 7.780 14.175", "Si 9.428 3.334 14.175", "Si 3.927 7.779 14.174", "Si 7.070 3.334 14.174", "Si 6.285 1.111 14.174", "Si 3.141 5.557 14.175", "Si -0.002 0.000 16.099", "Si 6.284 4.445 16.099", "Si 7.070 6.668 16.100", "Si 0.784 2.223 16.100", "Si 7.071 0.000 16.099", "Si 3.927 4.446 16.100", "Si 3.141 2.223 16.100", "Si 9.428 6.668 16.100", "Si 3.928 7.780 18.024", "Si 7.071 3.335 18.024", "Si 6.285 7.779 18.025", "Si 9.429 3.334 18.026", "Si 6.284 1.112 18.024", "Si 3.141 5.557 18.025", "Si 3.927 1.112 18.025", "Si 10.214 5.557 18.026", "Si 3.142 2.222 19.952", "Si 9.428 6.667 19.952", "Si 7.070 6.670 19.952", "Si 0.784 2.225 19.953", "Si 7.071 -0.001 19.948", "Si 3.928 4.444 19.948", "Si -0.002 0.002 19.948", "Si 6.285 4.447 19.947", "Si 3.931 1.111 21.878", "Si 10.218 5.557 21.878", "Si 6.282 7.781 21.878", "Si 9.425 3.336 21.878", "Si 3.924 7.781 21.872", "Si 7.068 3.335 21.872", "Si 6.287 1.111 21.872", "Si 3.145 5.556 21.871", "Si -0.001 0.000 23.800", "Si 6.286 4.444 23.800", "Si 7.075 6.664 23.797", "Si 0.789 2.219 23.797", "Si 7.069 0.002 23.800", "Si 3.926 4.448 23.799", "Si 3.139 2.228 23.797", "Si 9.426 6.672 23.798", "Si 3.951 7.768 25.707", "Si 7.095 3.322 25.707", "Si 6.302 7.777 25.722", "Si 9.446 3.332 25.723", "Si 6.261 1.124 25.707", "Si 3.118 5.570 25.707", "Si 3.910 1.114 25.724", "Si 10.197 5.559 25.725", "Si 3.135 2.179 27.680", "Si 9.421 6.624 27.680", "Si 7.078 6.714 27.679", "Si 0.792 2.268 27.680", "Ge 7.046 -0.019 27.652", "Ge 3.903 4.426 27.652", "Ge 0.027 0.020 27.653", "Ge 6.314 4.465 27.653", "Si 3.910 1.106 29.634", "Si 10.197 5.550 29.634", "Si 6.304 7.786 29.634", "Si 9.448 3.340 29.634", "Ge 3.934 7.807 29.676", "Ge 7.077 3.361 29.676", "Ge 6.281 1.085 29.675", "Ge 3.138 5.530 29.675", "Si -0.010 -0.020 31.660", "Si 6.276 4.426 31.659", "Ge 7.048 6.665 31.608", "Ge 0.762 2.220 31.610", "Si 7.082 0.020 31.659", "Si 3.939 4.466 31.659", "Ge 3.168 2.227 31.609", "Ge 9.454 6.671 31.609", "Si 3.911 7.775 33.597", "Si 7.055 3.330 33.596", "Ge 6.280 7.756 33.635", "Ge 9.424 3.311 33.637", "Si 6.305 1.117 33.596", "Si 3.161 5.562 33.596", "Ge 3.936 1.135 33.636", "Ge 10.222 5.581 33.636", "Si 3.133 2.206 35.616", "Si 9.420 6.652 35.617", "Si 7.083 6.686 35.616", "Si 0.796 2.240 35.617", "Ge 7.048 0.000 35.573", "Ge 3.906 4.445 35.572", "Ge 0.024 0.000 35.573", "Ge 6.311 4.446 35.573", "Si 3.911 1.108 37.553", "Si 10.198 5.553 37.553", "Si 6.305 7.785 37.554", "Si 9.449 3.340 37.554", "Ge 3.936 7.802 37.600", "Ge 7.080 3.358 37.599", "Ge 6.280 1.089 37.600", "Ge 3.137 5.533 37.599", "Si -0.010 -0.015 39.578", "Si 6.277 4.431 39.577", "Ge 7.048 6.670 39.532", "Ge 0.762 2.225 39.533", "Si 7.083 0.016 39.578", "Si 3.940 4.462 39.578", "Ge 3.167 2.223 39.532", "Ge 9.453 6.668 39.531", "Si 3.911 7.776 41.514", "Si 7.054 3.331 41.514", "Ge 6.280 7.758 41.561", "Ge 9.423 3.313 41.561", "Si 6.305 1.116 41.515", "Si 3.162 5.562 41.514", "Ge 3.937 1.135 41.560", "Ge 10.223 5.581 41.559", "Si 3.133 2.208 43.538", "Si 9.419 6.652 43.538", "Si 7.083 6.684 43.539", "Si 0.796 2.239 43.538", "Ge 7.048 0.001 43.494", "Ge 3.905 4.447 43.493", "Ge 0.024 0.000 43.492", "Ge 6.310 4.445 43.492", "Si 3.909 1.107 45.475", "Si 10.197 5.552 45.475", "Si 6.306 7.783 45.476", "Si 9.450 3.338 45.477", "Ge 3.938 7.803 45.519", "Ge 7.081 3.358 45.519", "Ge 6.278 1.091 45.519", "Ge 3.135 5.535 45.519", "Si -0.011 -0.015 47.496", "Si 6.276 4.430 47.496", "Ge 7.049 6.669 47.456", "Ge 0.761 2.224 47.457", "Si 7.082 0.015 47.495", "Si 3.939 4.460 47.495", "Ge 3.167 2.221 47.456", "Ge 9.455 6.666 47.455", "Si 3.907 7.776 49.432", "Si 7.051 3.331 49.432", "Ge 6.276 7.758 49.482", "Ge 9.419 3.314 49.483", "Si 6.309 1.114 49.433", "Si 3.166 5.559 49.433", "Ge 3.941 1.134 49.483", "Ge 10.228 5.580 49.483", "Si 3.131 2.207 51.458", "Si 9.417 6.652 51.458", "Si 7.083 6.683 51.457", "Si 0.797 2.238 51.458", "Ge 7.046 0.003 51.416", "Ge 3.902 4.449 51.417", "Ge 0.027 -0.004 51.415", "Ge 6.313 4.441 51.415", "Si 3.885 1.119 53.412", "Si 10.172 5.564 53.412", "Si 6.331 7.771 53.412", "Si 9.474 3.326 53.412", "Ge 3.956 7.799 53.439", "Ge 7.099 3.354 53.439", "Ge 6.260 1.093 53.438", "Ge 3.116 5.539 53.439"], "doped": ["Si -0.062 -0.002 0.651", "Si 6.224 4.443 0.651", "Si 7.019 6.655 0.636", "Si 0.732 2.209 0.635", "Si 7.018 -0.056 0.652", "Si 3.875 4.389 0.652", "Si 3.081 2.178 0.634", "Si 9.368 6.623 0.634", "Si 3.868 7.755 2.555", "Si 7.012 3.309 2.555", "Si 6.223 7.759 2.556", "Si 9.366 3.313 2.556", "Si 6.226 1.085 2.554", "Si 3.083 5.530 2.553", "Si 3.871 1.081 2.557", "Si 10.158 5.526 2.557", "Si 3.080 2.204 4.471", "Si 9.366 6.650 4.471", "Si 7.010 6.642 4.473", "Si 0.723 2.197 4.472", "Si 7.010 -0.020 4.478", "Si 3.867 4.425 4.478", "Si -0.064 -0.024 4.476", "Si 6.223 4.421 4.476", "Si 3.863 1.092 6.392", "Si 10.150 5.538 6.393", "Si 6.221 7.761 6.392", "Si 9.364 3.315 6.391", "Si 3.864 7.759 6.398", "Si 7.008 3.314 6.398", "Si 6.220 1.094 6.397", "Si 3.076 5.539 6.396", "Si -0.069 -0.014 8.315", "Si 6.218 4.431 8.315", "Si 7.004 6.652 8.315", "Si 0.718 2.207 8.314", "Si 7.004 -0.017 8.317", "Si 3.861 4.429 8.316", "Si 3.074 2.207 8.312", "Si 9.361 6.653 8.314", "Si 3.859 7.767 10.236", "Si 7.002 3.321 10.236", "Si 6.215 7.768 10.235", "Si 9.358 3.323 10.233", "Si 6.215 1.100 10.235", "Si 3.071 5.545 10.234", "Si 3.859 1.098 10.234", "Si 10.145 5.544 10.236", "Si 3.069 2.215 12.151", "Si 9.355 6.660 12.155", "Si 6.999 6.658 12.157", "Si 0.713 2.213 12.155", "Si 6.999 -0.009 12.157", "Si 3.856 4.436 12.155", "Si -0.074 -0.008 12.155", "Si 6.212 4.437 12.155", "Si 3.854 1.105 14.072", "Si 10.140 5.551 14.077", "Si 6.210 7.774 14.076", "Si 9.353 3.330 14.073", "Si 3.854 7.773 14.076", "Si 6.996 3.328 14.076", "Si 6.210 1.107 14.076", "Si 3.066 5.553 14.073", "Si -0.079 0.000 15.994", "Si 6.207 4.444 15.994", "Si 6.994 6.665 15.999", "Si 0.707 2.220 15.994", "Si 6.995 -0.003 15.998", "Si 3.850 4.443 15.993", "Si 3.063 2.222 15.987", "Si 9.350 6.668 15.997", "Si 3.849 7.781 17.915", "Si 6.991 3.335 17.915", "Si 6.205 7.781 17.918", "Si 9.347 3.338 17.912", "Si 6.205 1.114 17.917", "Si 3.060 5.561 17.910", "Si 3.849 1.111 17.905", "Si 10.133 5.559 17.920", "Si 3.058 2.230 19.814", "Si 9.344 6.677 19.840", "Si 6.988 6.671 19.844", "Si 0.702 2.229 19.833", "Si 6.991 0.004 19.839", "Si 3.846 4.450 19.827", "Si -0.084 0.008 19.832", "Si 6.201 4.451 19.832", "Si 3.851 1.113 21.721", "Si 10.130 5.569 21.762", "Si 6.197 7.787 21.766", "Si 9.338 3.353 21.747", "Si 3.842 7.790 21.755", "Si 6.983 3.342 21.754", "Si 6.206 1.119 21.762", "Si 3.054 5.570 21.741", "Si -0.085 0.028 23.669", "Si 6.189 4.459 23.670", "Si 6.990 6.673 23.689", "Si 0.699 2.238 23.658", "Si 6.985 0.009 23.694", "Si 3.838 4.464 23.662", "Si 3.050 2.244 23.613", "Si 9.338 6.682 23.685", "Si 3.874 7.813 25.570", "Si 6.984 3.333 25.572", "Si 6.219 7.767 25.632", "Si 9.322 3.356 25.566", "Si 6.191 1.127 25.613", "Si 3.030 5.638 25.535", "Si 3.842 1.096 25.503", "Si 10.113 5.571 25.611", "Si 2.885 2.429 27.140", "Si 9.362 6.595 27.595", "Si 7.024 6.693 27.596", "Si 0.610 2.285 27.529", "Ge 6.971 -0.043 27.569", "Ge 3.834 4.547 27.480", "Ge -0.033 -0.007 27.562", "Ge 6.250 4.435 27.558", "Si 4.050 0.804 30.034", "Si 10.136 5.525 29.558", "Si 6.249 7.631 29.619", "Si 9.400 3.312 29.556", "Ge 3.878 7.773 29.613", "Ge 7.016 3.329 29.613", "Ge 6.356 1.001 29.682", "Ge 3.077 5.481 29.600", "Si -0.006 -0.092 31.640", "Si 6.239 4.335 31.636", "Ge 7.019 6.564 31.613", "Ge 0.716 2.162 31.543", "Si 7.102 -0.061 31.673", "Si 3.907 4.411 31.597", "Ge 3.124 2.172 31.711", "Ge 9.429 6.606 31.568", "Si 3.895 7.706 33.576", "Si 7.022 3.256 33.574", "Ge 6.257 7.683 33.630", "Ge 9.392 3.246 33.591", "Si 6.284 1.045 33.586", "Si 3.134 5.496 33.547", "Ge 3.915 1.061 33.701", "Ge 10.194 5.515 33.598", "Si 3.095 2.152 35.641", "Si 9.393 6.581 35.586", "Si 7.060 6.615 35.603", "Si 0.760 2.179 35.582", "Ge 7.022 -0.071 35.559", "Ge 3.873 4.387 35.537", "Ge -0.003 -0.063 35.546", "Ge 6.279 4.380 35.546", "Si 3.877 1.045 37.556", "Si 10.165 5.489 37.522", "Si 6.274 7.722 37.531", "Si 9.413 3.278 37.518", "Ge 3.907 7.743 37.574", "Ge 7.046 3.295 37.573", "Ge 6.245 1.027 37.578", "Ge 3.102 5.477 37.565", "Si -0.046 -0.073 39.547", "Si 6.239 4.371 39.547", "Ge 7.014 6.608 39.507", "Ge 0.724 2.166 39.499", "Si 7.048 -0.043 39.551", "Si 3.904 4.407 39.544", "Ge 3.129 2.169 39.519", "Ge 9.419 6.610 39.498", "Si 3.872 7.722 41.481", "Si 7.013 3.275 41.481", "Ge 6.239 7.704 41.527", "Ge 9.381 3.259 41.522", "Si 6.267 1.061 41.482", "Si 3.124 5.509 41.477", "Ge 3.900 1.079 41.537", "Ge 10.186 5.525 41.524", "Si 3.090 2.157 43.505", "Si 9.378 6.601 43.498", "Si 7.042 6.634 43.501", "Si 0.754 2.189 43.499", "Ge 7.008 -0.052 43.457", "Ge 3.863 4.395 43.454", "Ge -0.017 -0.049 43.454", "Ge 6.268 4.396 43.454", "Si 3.865 1.060 45.438", "Si 10.151 5.505 45.433", "Si 6.262 7.737 45.434", "Si 9.405 3.292 45.432", "Ge 3.895 7.754 45.477", "Ge 7.038 3.309 45.477", "Ge 6.232 1.043 45.476", "Ge 3.089 5.489 45.474", "Si -0.058 -0.058 47.448", "Si 6.228 4.387 47.448", "Ge 7.002 6.624 47.411", "Ge 0.715 2.180 47.410", "Si 7.036 -0.028 47.449", "Si 3.893 4.418 47.448", "Ge 3.120 2.180 47.411", "Ge 9.407 6.625 47.408", "Si 3.857 7.736 49.382", "Si 7.000 3.291 49.382", "Ge 6.224 7.719 49.431", "Ge 9.367 3.274 49.430", "Si 6.259 1.075 49.381", "Si 3.116 5.520 49.380", "Ge 3.892 1.093 49.434", "Ge 10.178 5.538 49.432", "Si 3.078 2.171 51.402", "Si 9.365 6.617 51.401", "Si 7.032 6.647 51.402", "Si 0.745 2.202 51.402", "Ge 6.993 -0.034 51.362", "Ge 3.850 4.412 51.361", "Ge -0.026 -0.039 51.360", "Ge 6.261 4.407 51.360", "Si 3.830 1.086 53.353", "Si 10.116 5.531 53.352", "Si 6.275 7.740 53.351", "Si 9.419 3.294 53.351", "Ge 3.902 7.765 53.380", "Ge 7.045 3.320 53.380", "Ge 6.203 1.061 53.378", "Ge 3.060 5.506 53.378", "F 3.508 1.725 28.635"]}, "run_times": ["r²SCAN relaxation in our DFT code, 30 runs (224 to 225 atoms): 163 to 1,324 s each on 16 vCPUs (AMD EPYC, Intel Xeon).", "search of the dopant's sites with the learned potential PET-MAD (224 atoms): 844 s on 16 vCPUs (AMD EPYC).", "r²SCAN single point in our DFT code, 11 runs (2 to 225 atoms): 4 to 127 s each on 16 vCPUs (AMD EPYC).", "r²SCAN relaxation in our DFT code, 10 runs (225 to 449 atoms): 225 to 687 s each on 32 vCPUs (AMD EPYC).", "r²SCAN single point in our DFT code, 19 runs (224 to 449 atoms): 196 to 761 s each on 32 vCPUs (AMD EPYC).", "HSE06 single point in our DFT code, 10 runs (224 to 225 atoms): 135 to 212 s each on 32 vCPUs (AMD EPYC).", "r²SCAN band edges of a bulk crystal in our DFT code, 4 runs (2 to 8 atoms): 4 to 18 s each on 16 vCPUs (AMD EPYC).", "HSE06 band edges of a bulk crystal in our DFT code, 2 runs (2 to 8 atoms): 6 to 24 s each on 16 vCPUs (AMD EPYC)."]}